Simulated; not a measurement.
{"material": "amorphous SiO₂/largely crystalline HfO₂ with an oxide layer of 50% Ge and 50% La, at 3.6×10¹⁴ cations/cm²", "family": "thinner and thicker dipole layers between amorphous silica and largely crystalline hafnia", "design": {"dopant": "La", "codopant": "Ge", "share": 50, "cations": 4}, "added_cations_1e14_per_cm2": {"Ge": 1.81, "La": 1.81}, "method": "Learned potentials made this structure. NEP89 quenched the two films, and PET-MAD relaxed them, and then, with every mass set to 25 u, melted the middle of the stack at 5000 K, held it at 3200 K for 4.5 ps, cooled it to 1400 K in 9 ps and then to 100 K, and relaxed it. r²SCAN at 500 eV (PAW, Γ point, dipole correction) then relaxed it for up to 12 steps, towards 0.12 eV/Å. Atoms tagged 0 stayed where the potentials put them, and those tagged 2 moved as one body. The undoped stacks' and crystalline oxides' values were calculated beforehand in the DFT code, with the same PAW files. A threshold shift is the vacuum step of a blank, which is the same stack with a layer of HfO₂, less this stack's. The blank's layer has as many cations as this one. What HSE06 adds to the blank is taken from a blank with eight. No cell was tested for whether bonds still join the silica to the hafnia.", "check_against_measurements": "At this dose the method failed its check. With La, Al and Y, mean shifts from the blank were 0.165 V off, where predicting no shift gives 0.166, though the three came out in the measured order. From the stack with no layer, which wasn't the check's zero, they were 0.05 V off. The measured values were interpolated or scaled from other doses, and the other elements and quantities are unchecked at this one. No measured shift was compared for Ge. Measured with La alone, in other stacks: −55 mV for each 10¹⁴/cm² (Suarez-Segovia et al., IEEE Electron Device Letters), and −0.35 V from a cap of unknown dose (Sato et al., VLSI Symposium 2008).", "limits": "There is no silicon channel, gate metal or fixed charge, and the layer was put at the interface by hand. The potentials have no explicit long-range electrostatics. PET-MAD's energies favour large dipoles more than r²SCAN's do, so it probably exaggerates differences between layers. The slab's free faces can set its gap. The melt's height is fixed by an assumed volume for each oxide, which the added thickness mostly repeats.", "note": "This is one small glass. Its step scatters from glass to glass by 0.6 to 1.2 V, depending on the layer, so only the mean of many is a prediction. A state's shares are as the DFT code divides it among the atoms, and another division would give other shares.", "zero_of_the_shifts": "The blank only adds HfO₂ to HfO₂, which should shift nothing, yet its vacuum step lies 0.21 ± 0.05 V from that of the stack with no layer, for an unknown cause. So the zero of these shifts is unsure by about that much, and those from the blank were mostly more negative than the measured ones.", "threshold_shift_of_all_cells_V": {"mean": -0.225, "standard_error": 0.069, "cells": 127, "mean_from_the_stack_with_no_layer": -0.007}, "r2SCAN": {"vacuum_step_hafnia_less_silica_eV": 0.114, "slab_gap_eV": 3.977, "highest_filled_state_shares": {"O": 0.95, "Si": 0.0, "Hf": 0.04, "Ge": 0.0, "La": 0.0}, "lowest_empty_state_shares": {"O": 0.7, "Si": 0.26, "Hf": 0.01, "Ge": 0.01, "La": 0.03}, "threshold_shift_V": -1.98, "largest_force_left_eV_per_angstrom": 0.116, "dopants": {"Ge": {"effective_coordination_number": 3.91, "oxygen_bond_angstrom": 1.745, "share_of_its_oxygens_on_Si": 0.38, "share_of_its_oxygens_on_Hf": 0.62}, "La": {"effective_coordination_number": 3.05, "oxygen_bond_angstrom": 2.268, "share_of_its_oxygens_on_Si": 0.14, "share_of_its_oxygens_on_Hf": 0.86}}, "Si_O_Si_bridges": 44, "oxygens_on_one_Si": 7, "O_O_bonds": 0}, "structure_from_the_learned_potentials": {"cell_angstrom": [10.5, 10.5, 28.0], "elements": "O Si O O Si Si O O O O O Si O Si O Si O O Si O O O O Si Si O Si O Si O Si O O O Si Si O O Si O O O Si O Si O Si Si Si O O O Si Si O O O Si O O O O O O O Si O O O O O O O O O Hf Hf O O O O O O O O Hf O O O O O O O Hf O O O O O O Hf Hf O O O O Hf O Hf Hf O O O Hf Hf O O O O Hf O O O Hf O Hf O O O Hf Hf Hf O Hf O Hf O Hf Hf Hf Hf O O Hf O Ge La O O La O Ge O O O", "tags": "10000011001001100010110110111100101010111001000100110000111000100000101021221112222212211222121221111221111112211112122111212222222222111122111111111111111", "positions_angstrom": [[8.413, 9.406, 9.692], [5.124, 1.172, 6.292], [5.323, 3.706, 8.63], [8.865, 1.651, 5.995], [7.66, 2.62, 6.514], [10.136, 1.412, 6.965], [10.052, 3.195, 12.33], [3.036, 0.339, 10.858], [8.237, 4.099, 6.262], [4.528, 6.225, 8.636], [3.43, 8.964, 18.754], [8.641, 9.618, 8.122], [7.549, 8.554, 5.27], [4.595, 2.42, 13.437], [3.68, 3.085, 12.282], [0.167, 6.698, 8.656], [8.772, 8.165, 7.42], [3.753, 8.69, 9.097], [2.708, 9.889, 9.502], [9.89, 0.076, 7.844], [8.479, 4.211, 9.878], [5.621, 3.608, 14.003], [0.75, 8.021, 7.86], [9.64, 7.166, 11.599], [1.646, 10.301, 11.658], [2.434, 0.303, 8.156], [7.302, 8.676, 10.616], [8.025, 7.457, 11.411], [3.232, 4.467, 11.519], [3.169, 4.207, 9.897], [5.025, 7.752, 8.681], [9.002, 6.321, 5.452], [6.337, 1.745, 10.308], [10.246, 2.674, 7.994], [9.646, 1.769, 11.723], [6.013, 2.256, 8.827], [0.4, 0.796, 11.912], [3.163, 4.462, 7.233], [9.116, 2.989, 9.189], [0.406, 4.654, 14.38], [6.632, 9.834, 11.49], [3.552, 1.296, 5.912], [1.809, 5.321, 6.931], [5.613, 1.338, 12.771], [9.44, 5.14, 6.48], [1.423, 5.681, 8.484], [2.34, 0.419, 6.546], [0.28, 4.578, 12.786], [8.935, 7.883, 5.812], [7.305, 10.165, 7.398], [1.388, 9.312, 10.329], [9.399, 1.731, 10.12], [4.047, 4.688, 8.625], [1.264, 8.144, 6.311], [5.156, 1.198, 7.93], [0.493, 4.634, 6.21], [6.186, 7.876, 9.78], [6.712, 0.937, 11.706], [8.187, 1.317, 12.286], [9.471, 5.82, 7.958], [0.996, 1.225, 6.14], [10.416, 8.448, 5.407], [9.69, 5.738, 12.339], [2.024, 6.709, 6.064], [6.22, 2.295, 5.802], [6.49, 9.203, 6.349], [7.465, 2.416, 8.118], [5.609, 8.139, 7.205], [10.293, 7.05, 10.145], [2.268, 9.375, 6.024], [1.705, 4.8, 12.032], [5.518, 10.246, 5.615], [4.618, 4.928, 22.68], [5.896, 5.006, 19.05], [7.102, 10.177, 20.912], [8.577, 3.177, 22.299], [6.933, 6.483, 17.875], [6.148, 8.348, 19.082], [10.294, 6.303, 16.371], [1.852, 3.174, 20.913], [4.62, 8.426, 22.676], [7.099, 3.178, 20.916], [9.824, 3.186, 20.712], [4.62, 1.427, 22.677], [0.663, 8.528, 19.02], [5.987, 4.928, 21.206], [4.577, 10.179, 20.719], [3.689, 5.749, 15.097], [6.331, 6.628, 13.569], [1.852, 6.674, 20.915], [2.178, 1.422, 22.727], [9.872, 1.429, 22.665], [8.166, 3.557, 15.19], [0.738, 4.924, 21.198], [5.745, 2.938, 16.831], [7.432, 8.428, 22.727], [2.177, 4.922, 22.728], [0.737, 1.295, 19.081], [3.154, 1.938, 18.31], [5.924, 1.424, 19.123], [1.825, 5.873, 15.631], [0.742, 8.423, 21.196], [4.573, 6.679, 20.721], [6.879, 7.986, 16.178], [4.844, 10.427, 16.731], [8.586, 5.217, 17.843], [9.672, 4.338, 16.257], [4.266, 8.699, 14.629], [8.488, 8.983, 16.517], [0.742, 1.423, 21.195], [7.432, 1.426, 22.726], [1.89, 10.145, 16.514], [4.848, 6.91, 17.312], [1.788, 10.083, 18.45], [4.752, 3.17, 18.536], [2.178, 8.425, 22.727], [3.73, 1.616, 14.499], [7.101, 6.677, 20.917], [1.854, 10.174, 20.91], [10.381, 6.65, 18.348], [1.964, 6.747, 17.543], [1.461, 7.387, 14.412], [9.87, 4.929, 22.672], [1.504, 3.218, 18.315], [9.872, 8.425, 22.667], [8.578, 6.675, 22.3], [4.572, 3.182, 20.721], [9.825, 6.678, 20.711], [7.43, 4.927, 22.73], [3.323, 3.173, 22.305], [8.578, 10.175, 22.297], [5.989, 1.426, 21.205], [9.828, 10.178, 20.711], [3.324, 10.173, 22.303], [7.983, 0.085, 17.432], [5.208, 7.041, 15.135], [6.488, 5.492, 16.089], [3.595, 6.618, 18.684], [3.324, 6.673, 22.305], [5.99, 8.427, 21.205], [5.213, 10.007, 18.564], [9.98, 2.833, 17.515], [0.634, 4.914, 19.138], [3.504, 10.316, 15.34], [3.251, 4.575, 18.601], [6.487, 3.835, 15.565], [6.606, 5.264, 12.072], [1.383, 4.062, 16.549], [10.209, 8.412, 12.412], [8.608, 1.696, 18.8], [9.855, 9.294, 15.06], [0.547, 8.725, 13.94], [1.861, 9.776, 13.211], [4.41, 5.522, 11.724], [8.676, 7.778, 18.084]]}, "structure_after_r2SCAN": {"cell_angstrom": [10.5, 10.5, 28.0], "elements": "O Si O O Si Si O O O O O Si O Si O Si O O Si O O O O Si Si O Si O Si O Si O O O Si Si O O Si O O O Si O Si O Si Si Si O O O Si Si O O O Si O O O O O O O Si O O O O O O O O O Hf Hf O O O O O O O O Hf O O O O O O O Hf O O O O O O Hf Hf O O O O Hf O Hf Hf O O O Hf Hf O O O O Hf O O O Hf O Hf O O O Hf Hf Hf O Hf O Hf O Hf Hf Hf Hf O O Hf O Ge La O O La O Ge O O O", "tags": "10000011001001100010110110111100101010111001000100110000111000100000101021221112222212211222121221111221111112211112122111212222222222111122111111111111111", "positions_angstrom": [[8.438, 9.404, 9.686], [5.124, 1.172, 6.292], [5.323, 3.706, 8.63], [8.865, 1.651, 5.995], [7.66, 2.62, 6.514], [10.136, 1.412, 6.965], [10.128, 3.176, 12.236], [3.055, 0.353, 10.826], [8.237, 4.099, 6.262], [4.528, 6.225, 8.636], [3.978, 8.772, 18.585], [8.641, 9.618, 8.122], [7.549, 8.554, 5.27], [4.743, 2.416, 13.441], [3.817, 3.117, 12.309], [0.167, 6.698, 8.656], [8.772, 8.165, 7.42], [3.753, 8.69, 9.097], [2.718, 9.892, 9.496], [9.89, 0.076, 7.844], [8.481, 4.192, 9.86], [5.92, 3.509, 13.888], [0.75, 8.021, 7.86], [9.712, 7.144, 11.622], [1.694, 10.277, 11.644], [2.434, 0.303, 8.156], [7.346, 8.637, 10.605], [8.108, 7.431, 11.365], [3.329, 4.45, 11.487], [3.185, 4.144, 9.874], [5.025, 7.752, 8.681], [9.002, 6.321, 5.452], [6.376, 1.72, 10.293], [10.246, 2.674, 7.994], [9.693, 1.73, 11.715], [6.013, 2.256, 8.827], [0.433, 0.747, 11.928], [3.163, 4.462, 7.233], [9.13, 2.962, 9.199], [0.626, 4.528, 14.294], [6.684, 9.79, 11.488], [3.552, 1.296, 5.912], [1.809, 5.321, 6.931], [5.622, 1.24, 12.727], [9.44, 5.14, 6.48], [1.423, 5.681, 8.484], [2.34, 0.419, 6.546], [0.392, 4.533, 12.722], [8.935, 7.883, 5.812], [7.305, 10.165, 7.398], [1.402, 9.311, 10.309], [9.418, 1.694, 10.11], [4.047, 4.688, 8.625], [1.264, 8.144, 6.311], [5.156, 1.198, 7.93], [0.493, 4.634, 6.21], [6.215, 7.876, 9.752], [6.754, 0.89, 11.69], [8.221, 1.302, 12.269], [9.471, 5.82, 7.958], [0.996, 1.225, 6.14], [10.416, 8.448, 5.407], [9.792, 5.699, 12.324], [2.024, 6.709, 6.064], [6.22, 2.295, 5.802], [6.49, 9.203, 6.349], [7.465, 2.416, 8.118], [5.609, 8.139, 7.205], [10.342, 7.048, 10.15], [2.268, 9.375, 6.024], [1.795, 4.781, 11.95], [5.518, 10.246, 5.615], [5.099, 4.716, 22.546], [6.366, 4.766, 18.925], [7.583, 9.965, 20.779], [9.058, 2.966, 22.166], [7.336, 6.235, 17.783], [6.617, 8.067, 18.956], [10.674, 6.101, 16.308], [2.334, 2.962, 20.78], [5.101, 8.214, 22.543], [7.58, 2.966, 20.783], [10.306, 2.974, 20.578], [5.102, 1.215, 22.543], [1.171, 8.339, 18.901], [6.468, 4.716, 21.073], [5.059, 9.967, 20.586], [4.02, 5.645, 14.94], [6.605, 6.532, 13.46], [2.334, 6.462, 20.782], [2.659, 1.21, 22.593], [10.353, 1.218, 22.532], [8.521, 3.31, 15.109], [1.22, 4.713, 21.065], [6.078, 2.798, 16.665], [7.913, 8.217, 22.594], [2.658, 4.71, 22.595], [1.191, 1.095, 18.957], [3.571, 1.744, 18.158], [6.38, 1.283, 18.998], [2.159, 5.723, 15.509], [1.223, 8.211, 21.063], [5.055, 6.468, 20.588], [7.225, 7.859, 16.089], [5.269, 10.328, 16.627], [8.95, 4.929, 17.732], [10.029, 4.134, 16.171], [4.586, 8.606, 14.554], [8.798, 8.815, 16.53], [1.224, 1.212, 21.062], [7.914, 1.214, 22.593], [2.317, 9.956, 16.431], [5.258, 6.646, 17.197], [2.337, 9.903, 18.37], [5.16, 2.985, 18.415], [2.659, 8.214, 22.594], [3.916, 1.64, 14.549], [7.582, 6.465, 20.784], [2.336, 9.963, 20.777], [10.856, 6.477, 18.263], [2.389, 6.568, 17.408], [1.696, 7.232, 14.271], [10.352, 4.718, 22.539], [1.942, 3.024, 18.153], [10.354, 8.214, 22.534], [9.059, 6.464, 22.167], [5.054, 2.971, 20.588], [10.306, 6.466, 20.578], [7.912, 4.715, 22.596], [3.804, 2.961, 22.172], [9.06, 9.964, 22.164], [6.471, 1.215, 21.072], [10.309, 9.966, 20.578], [3.806, 9.962, 22.169], [8.077, -0.226, 17.595], [5.529, 6.936, 15.06], [6.923, 5.36, 15.909], [4.007, 6.48, 18.582], [3.806, 6.461, 22.172], [6.472, 8.216, 21.071], [5.88, 9.833, 18.385], [10.414, 2.569, 17.35], [1.066, 4.708, 18.994], [3.899, 10.251, 15.289], [3.68, 4.397, 18.504], [6.857, 3.695, 15.431], [6.717, 5.192, 11.929], [1.783, 3.896, 16.398], [10.286, 8.354, 12.473], [9.058, 1.555, 18.722], [10.186, 9.213, 15.117], [0.785, 8.608, 13.928], [2.005, 9.704, 13.14], [4.508, 5.516, 11.583], [9.099, 7.524, 17.975]]}, "run_times": ["melt and quench of 2 cells with the learned potential PET-MAD, 64 runs (155 atoms): 2,180 to 5,433 s each on 4 vCPUs (AMD EPYC, Intel Xeon).", "r²SCAN relaxation, 128 runs (155 atoms): 104 to 811 s each on 16 vCPUs (AMD EPYC, Intel Xeon).", "HSE06 single point, 4 runs (155 atoms): 494 to 588 s each on 16 vCPUs (AMD EPYC)."]}